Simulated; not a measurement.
{"formula": "CdVO3", "space_group": "Pnma", "property": "band gap and magnetic moments under pressure", "method": {"name": "r²SCAN+U (U = 1 eV on V), from cells of slightly less and more volume with the shape and atoms relaxed, at 0 K", "program": "dft", "known_error": "In our tests of r²SCAN on nine mostly stiff crystals without moments, the gap's dE/d ln V was on average 1.0 eV from the measured one and its dE/dP 7 meV per GPa, though a soft crystal's error per GPa can be many times that, and those tests say nothing of a magnet's slopes."}, "notes": ["The remaining notes are on the crystal's structure and ground state.", "r²SCAN+U can choose the wrong magnetic order, or give one to a crystal that really has none.", "A U can give moments to a compound with one d electron that really has none, as it does the metal SrVO₃, and VO₂, whose ions really pair."], "caution": "Some of these results are doubtful; see the notes after them.", "values": {"gap_slope_with_pressure_meV_per_GPa": -13.1, "gap_slope_with_log_volume_eV": 2.63, "least_direct_gap_slope_with_log_volume_eV": null, "log_moment_slope_with_log_volume": 0.71, "hydrostatic_bulk_modulus_GPa": 200}, "structure": {"cell": {"a": 5.294, "b": 7.655, "c": 5.264}, "sites": [["Cd", "4c", 0.0368, 0.25, 0.4946], ["V", "4a", 0, 0, 0], ["O", "4c", 0.4694, 0.25, 0.589], ["O", "8d", 0.2151, 0.546, 0.6934]], "relaxed_in": "r²SCAN+U (U = 1 eV on V)", "starting_structure": "a calculated one from the Materials Project"}, "ground_state": {"method": "r²SCAN+U", "program": "dft", "energy_above_hull_meV_per_atom": 45, "band_gap_eV": 0.52, "magnetic_order": "antiferromagnetic"}, "notes_on_the_results": {"notes": ["With 2% less and more volume (steps of 0.02 in ln V), and the shape and atoms relaxed, in the same magnetic order, the pressure changes by +4.20 and −3.80 GPa, which is a bulk modulus of 200 GPa. Each 1% of volume changes a by 0.27%, b by 0.40% and c by 0.33%.", "The r²SCAN+U gap changes by −49 meV when squeezed and by +56 meV when stretched, so dE/d ln V is 2.63 eV and dE/dP is −13.1 meV per GPa.", "The least direct gap changes by +21 meV when squeezed and by 0 meV when stretched. Those make no single slope. The squeezed side alone gives a dE/d ln V of −1.05 eV and the stretched side 0.02, and neither counts as a result.", "The integral of the spin density's size, which is 0.23 μB per atom, changes by −1.39% when squeezed and by +1.47% when stretched, so d ln m/d ln V is 0.71.", "The remaining notes are on the crystal's structure and ground state.", "The crystal lies 45 meV per atom above another structure of this formula, a measured one (COD 1521695) in space group Pnma too but with its atoms arranged differently."]}, "run_times": {"this_property": ["r²SCAN+U relaxation in a fixed cell, 6 runs (20 atoms, 200 k-points, spin-polarised): from 29 s (3 steps) to 2.4 min (5 steps) on 16 vCPUs, summing to 5.8 min.", "r²SCAN+U single point with band energies, 3 runs (20 atoms, 200 k-points, spin-polarised): from 18 s (bands at 68 k-points) to 55 s (bands at 55 k-points) on 16 vCPUs, summing to 96 s.", "Together these used 2.0 vCPU-hours."]}}